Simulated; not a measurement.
{"formula": "KTlOs2O8", "space_group": "C2/m", "property": "Mössbauer parameters", "of": {"nucleus": "189Os"}, "method": {"name": "r²SCAN", "program": "dft", "known_error": "These runs use the DFT code's usual PAW data, as the ground state did."}, "notes": ["The parameters are for atoms at rest. Velocities are for the γ ray of 36.2 keV. The coupling is eQVzz, for the ground level's tabulated quadrupole moment Q of +860 mb (Stone, IAEA, INDC(NDS)-0833, 2021).", "The hyperfine field rests on the calculated magnetic order, leaves out its orbital and dipolar parts, which can be as large, and isn't given as a value. It has hardly been tested at this nucleus, and may be several times off.", "The isomer shift is against a source of ¹⁸⁹Ir, from the density at the nucleus by a straight line that is fitted to the measured shifts of 5 sites. So few sites, none of them in an alloy, make the known error itself unsure, and three of them are complex ions, which we calculated in salts of our own choice. We haven't compared this nucleus's calculated couplings with measured ones.", "Spin–orbit coupling is left out, which can move the gradients at and beside Tl and Os. In our tests it moved some heavy elements' by next to nothing, and Bi's in Bi₂Se₃ by over half.", "The gradients are those of the magnetic state, whose order, uneven filling of the orbitals or slight distortion can give a site a gradient or an asymmetry that the structure's symmetry forbids.", "The gradient at Os depends on how its open d shell is filled, which spin–orbit coupling, left out here, can change. In our tests on four salts of Fe with nearly degenerate d orbitals, the splittings were mostly 1.6 to 3 times too large.", "The remaining notes are on the crystal's structure and ground state.", "r²SCAN can choose the wrong magnetic order, or give one to a crystal that really has none."], "caution": "The crystal's structure or ground state is in some doubt; see the notes after the results.", "values": {"sites": {"Os": {"isomer_shift_mm_per_s": -2.69, "quadrupole_coupling_mm_per_s": -11.55, "Vzz_1e21_V_per_m2": -16.2, "asymmetry": 0.4, "Vzz_axis": "at 62° to its shortest bond (to O)", "contact_hyperfine_field_T": null}}}, "structure": {"cell": {"a": 10.564, "b": 6.218, "c": 8.141, "beta": 90.04}, "sites": [["K", "2a", 0, 0, 0], ["Tl", "2c", 0, 0, 0.5], ["Os", "4i", 0.3378, 0, 0.1784], ["O", "4i", 0.1823, 0, 0.2505], ["O", "4i", 0.3557, 0, 0.9666], ["O", "8j", 0.096, 0.2589, 0.754]], "relaxed_in": "r²SCAN", "starting_structure": "a calculated one from the Alexandria database"}, "ground_state": {"method": "r²SCAN", "program": "dft", "energy_above_hull_meV_per_atom": 80, "magnetic_order": "antiferromagnetic"}, "notes_on_the_results": {"notes": ["At Os the calculation gives a contact hyperfine field of size 4.7 T.", "By Löwdin's projections in the DFT code, Os's d orbitals hold 5.55 electrons, and dxy + dx²−y² − (dxz + dyz)/2 − dz² is −0.36, with z along the axis of Vzz. These counts move charge from anions to cations, so they compare only between sites with like neighbours, and to about 0.03 electron. A positive imbalance makes Vzz more positive, but uneven p orbitals, which aren't counted, often outweigh it.", "The remaining notes are on the crystal's structure and ground state.", "The crystal's relaxation began in space group P-3m1 with 12 atoms in the primitive cell, and didn't keep that symmetry.", "Against the structure on which the magnetic orders were first compared, the lowest one's relaxation strains the crystal by up to 2.2% and shifts atoms by up to 0.24 Å.", "Where a spin is spread over several atoms, as here, the gap in r²SCAN was typically about half of HSE06's in our tests."]}, "run_times": {"this_property": ["r²SCAN single point with electric field gradients (24 atoms, 72 k-points, spin-polarised): 5.1 min on 4 vCPUs (Intel Xeon).", "r²SCAN single point (24 atoms, 72 k-points, spin-polarised): 1.7 min on 16 vCPUs (Intel Xeon).", "Together these used 47 vCPU-minutes."]}}